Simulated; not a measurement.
{"formula": "VO(PO4)", "space_group": "P4/n", "property": "one free layer's structure and bands, and the energy to peel it off the crystal", "method": {"name": "r²SCAN+rVV10, with HSE06 for the gap that is marked so", "program": "dft", "known_error": "In our tests its exfoliation energies lay within the wide scatter of measurements for three crystals and 35% under the one measurement for a fourth, the gaps of 11 monolayers were on average a fifth narrower than tunnelling spectra give on a substrate (which itself narrows them), and the ionisation energies of three dichalcogenides were within 0.15 eV of the usual values on a substrate, so that with the narrow gaps their affinities came out 0.4 to 0.6 eV too large, while wide-gap BN's ionisation energy was 1.5 eV too small. Those tests were all without HSE06."}, "notes": ["The layer's values leave out spin–orbit coupling.", "The layer was relaxed with about 14 Å of vacuum between its images, keeping its symmetry, and wasn't tested for distortions or unstable vibrations. Its cell is converged to about 0.3% by its stress, with any steps made between relaxations in fixed cells.", "The space group and the ground state are the bulk crystal's, as are the sizes of the errors in the later notes, though their warnings about the method hold for the layer too.", "The remaining notes are on the crystal's structure and ground state.", "The gap in r²SCAN+rVV10 is typically 20 to 30% too narrow, by our tests."], "caution": "Some of these results are doubtful; see the notes after them.", "values": {"exfoliation_energy_meV_per_Å2": 22.7, "exfoliation_energy_meV_per_atom": 61, "layer_band_gap_eV": 1.98, "layer_gap_is_direct": false, "layer_least_direct_gap_eV": 2.22, "layer_valence_top_at": "Γ", "layer_conduction_bottom_at": "M", "layer_band_gap_hse06_eV": 3.3, "layer_ionisation_energy_eV": 8.05, "layer_electron_affinity_eV": 6.07, "layer_magnetic_order": "none", "layer_thickness_between_outermost_nuclei_Å": 2.15, "layer_strain_when_freed_percent": -0.2, "layer_spacing_in_the_crystal_Å": 4.16, "shortest_contact_between_layers_Å": 2.59}, "structure": {"free_layer": {"layer_group_in_its_standard_setting": "p4/nmm", "cell": {"a": 6.147, "b": 6.147, "gamma": 90.0}, "columns": ["element", "x", "y", "height_Å"], "atoms": [["V", 0.5, 0.5, -0.474], ["V", 0.0, 0.0, 0.474], ["P", 0.0, 0.5, 0.0], ["P", 0.5, 0.0, 0.0], ["O", 0.0, 0.0, -1.077], ["O", 0.2012, 0.5, -0.912], ["O", 0.5, 0.2012, -0.912], ["O", 0.5, 0.7988, -0.912], ["O", 0.7988, 0.5, -0.912], ["O", 0.0, 0.2988, 0.912], ["O", 0.0, 0.7012, 0.912], ["O", 0.2988, 0.0, 0.912], ["O", 0.7012, 0.0, 0.912], ["O", 0.5, 0.5, 1.077]], "relaxed_in": "r²SCAN+rVV10"}, "bulk_crystal": {"origin_choice": 2, "cell": {"a": 6.16, "c": 4.156}, "sites": [["V", "2c", 0.25, 0.25, 0.1235], ["P", "2a", 0.25, 0.75, 0], ["O", "2c", 0.25, 0.25, 0.7458], ["O", "8g", 0.0487, 0.7272, 0.7844]], "relaxed_in": "r²SCAN+rVV10", "starting_structure": "a calculated one from the Materials Project"}}, "ground_state": {"method": "r²SCAN+rVV10", "program": "dft", "energy_above_hull_meV_per_atom": 21, "magnetic_order": "none"}, "notes_on_the_results": {"notes": ["Where the edges lie is less sure than the gap, since other valleys may come close.", "In HSE06, by the DFT code, at the same positions and without spin–orbit coupling, the layer's gap is 3.30 eV, indirect by 0.31 eV. The crystal's gap in HSE06 is 3.10 eV.", "The shortest contact between the crystal's layers is V–O, which may be partly a chemical bond, unlike those in the van der Waals crystals of our tests.", "The remaining notes are on the crystal's structure and ground state.", "The crystal lies 21 meV per atom above another structure of this formula, one from the Materials Project in space group P4/n too but with its atoms arranged differently."]}, "run_times": {"this_property": ["r²SCAN+rVV10 single point, 4 runs (14 atoms): from 6 s (112 k-points) to 20 s (16 k-points, cell with vacuum) on 4 vCPUs (AMD EPYC), summing to 46 s.", "r²SCAN+rVV10 single point, 6 runs (14 atoms, 112 k-points): 5 to 11 s each on 16 vCPUs (AMD EPYC), summing to 43 s.", "r²SCAN+rVV10 relaxation in a fixed cell, 3 runs (14 atoms, 16 k-points, cell with vacuum): from 44 s (8 steps) to 70 s (6 steps) on 16 vCPUs (AMD EPYC), summing to 2.8 min.", "r²SCAN+rVV10 single point with band energies (14 atoms, 16 k-points, bands at 30 k-points, cell with vacuum): 6 s on 16 vCPUs (AMD EPYC).", "r²SCAN+rVV10 single point with band energies (14 atoms, 16 k-points, bands at 14 k-points, cell with vacuum): 29 s on 4 vCPUs (Intel Xeon).", "HSE06 single point with band energies, 2 runs (14 atoms): 11 s (54 k-points, bands at 1 k-point) and 45 s (16 k-points, bands at 2 k-points, cell with vacuum) on 16 vCPUs (AMD EPYC).", "Together these used 77 vCPU-minutes."]}}